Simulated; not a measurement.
{"formula": "La3SbO3", "space_group": "C2/m", "property": "point defect", "of": {"defect": "Cl on O's site", "site": ["O", "4i", 0.064, 0, 0.2024]}, "method": {"name": "HSE06 supercell at one k-point, with the atoms held where r²SCAN left them after a search in PBEsol, and corrected for its size", "program": "VASP 6.6.1, with our DFT code for the band gap and the permittivities, and pydefect 0.10.1 for the correction"}, "notes": ["A charge more negative than −1 would be unusual for this defect, and isn't counted. Its last electrons may be trapped on the host's atoms beside it.", "Each charge's spin was chosen at a k-point that splits degenerate levels, and in PBEsol unless another came close there, so a higher one may be the true one. Only the nearest neighbours are listed, so longer bonds may be left out."], "caution": "Some of these results are doubtful; see the notes after them.", "values": {"host_band_gap_eV": 1.3, "stable_charges": null, "transition_levels": [{"charges": "+1/0", "above_valence_band_eV": 0.58, "below_conduction_band_eV": 0.72}]}, "structure": {"cell": {"a": 13.893, "b": 4.123, "c": 12.379, "beta": 118.66}, "sites": [["La", "4i", 0.1192, 0, 0.4442], ["La", "4i", 0.1279, 0, 0.8989], ["La", "4i", 0.3462, 0, 0.7933], ["Sb", "4i", 0.377, 0, 0.317], ["O", "4i", 0.064, 0, 0.2024], ["O", "4i", 0.3104, 0, 0.589], ["O", "4i", 0.3392, 0, 0.9883]], "relaxed_in": "r²SCAN", "starting_structure": "a measured one from the Crystallography Open Database"}, "ground_state": {"method": "r²SCAN", "program": "our DFT code", "energy_above_hull_meV_per_atom": 0, "magnetic_order": "none"}, "notes_on_the_results": {"notes": ["Charges from +1 to −3 were calculated, in a supercell of 70 atoms whose images lie 12.4 Å apart. There, at one mean-value k-point, away from Γ, VASP relaxed 26 defect structures with PBEsol, and then, with r²SCAN, the best at each charge that the defect held. A relaxation stops, often at its first step in the second functional, once it is predicted to gain under 4 meV more in the first or 8 meV in the second, and that gain is counted. One that runs out of steps may have up to 50 meV left. The size correction (after Kumagai and Oba) uses a static permittivity of 23 to 31 by axis. Of three sites it is on the one that is lowest at a charge of +1, by 0.02 and 0.73 eV in PBEsol. Its other charges were started only there, and on another site its levels may differ.", "VASP then ran HSE06 on five of the defect's structures and on the perfect cell, with the atoms held. Those are the states that were stable in r²SCAN or might become so, and the hybrid hasn't tested any other charge. The valence-band top is the perfect cell's highest level, moved by r²SCAN's step from its k-point to the true top, and the gap of 1.3 eV is HSE06's by our DFT code. These values leave out spin–orbit coupling, which narrows the ground state's gap by 0.03 eV.", "The study in r²SCAN has these doubts. At a charge of −3 the last electron lies on the host, is repelled by the defect, and is bound by less than the conduction-band bottom moves from r²SCAN to HSE06, so that charge isn't counted. At a charge of −2, but for the move of the conduction-band bottom to HSE06's, electrons are bound hardly more deeply than in the perfect crystal, if at all, and may lie on the host. So that charge isn't counted. The closed shell at a charge of −1 came out unstable beside a stable open one, from whose structure it wasn't started. So a lower form or spin of it may have been missed, and its energy and levels aren't settled. That charge may be the lowest in mid-gap, so the energy there isn't settled. Whether a charge more negative than −1 is stable isn't known, since that turns on an energy that this method can't give. The hybrid ran only on its structures, so a level beside a charge of −1 and −2 isn't settled here either.", "As the Fermi level rises through the gap, the defect's charge seems to go from +1 to 0, then −2. (+1/0) lies 0.58 eV above the valence-band top and 0.72 eV below the conduction-band bottom. (0/−2) isn't settled, and came out 0.89 eV above the valence-band top and 0.41 eV below the conduction-band bottom. It takes more than one electron at once (negative U), and there the charge −1 lies 0.11 eV higher.", "Counting from the valence-band top, the study from r²SCAN's energies, in the same gap, has (+1/0) at 0.44 eV; (0/−2) at 0.75 eV; (−2/−3) at 1.24 eV. Not all of that study's levels are settled.", "At a charge of +1, it has 4 La at 2.80 to 3.02 Å and 5 O at 3.17 to 3.36 Å, where O had 4 La at 2.34 to 2.71 Å (of which 1 La is now 4.21 Å away), and lies 1.3 Å off the site. At a charge of 0, with one unpaired electron and 78% of the atoms' spin on four La, it has 4 La at 2.79 to 2.95 Å and 5 O at 2.96 to 3.26 Å, where O had 4 La at 2.34 to 2.71 Å (of which 1 La is now 4.59 Å away), and lies 1.7 Å off the site. At a charge of −2, with three unpaired electrons and 61% of the atoms' spin on eight La, it has 4 La at 2.79 to 2.96 Å and 5 O at 2.93 to 3.25 Å, where O had 4 La at 2.34 to 2.71 Å (of which 1 La is now 4.61 Å away), and lies 1.8 Å off the site.", "Much of the conduction-band bottom lies on La, whose 4f levels r²SCAN misplaces, so the defect's levels are less sure than usual.", "In r²SCAN another spin lay about as low at a charge of −3. The hybrid wasn't run with that spin, so such a charge may be more stable than it seems here.", "The remaining notes are on the crystal's structure and ground state.", "At its size, the gap in r²SCAN is typically 20 to 40% too narrow, by our tests, and can be under half the real one."], "on_the_method": {"known_error": "Twenty donors' levels were 0.13 eV from measured ones on average, but the eight deeper than 0.1 eV were 0.3 off and the worst 1.2."}}, "run_times": {"this_property": ["Our DFT code, HSE06 single point with band energies (14 atoms, 54 k-points, bands at 4 k-points): 6.5 min on 16 vCPUs (AMD EPYC).", "Our DFT code, r²SCAN single point with band energies (14 atoms, 100 k-points, bands at 4 k-points): 23 s on 4 vCPUs (AMD EPYC).", "Our DFT code, r²SCAN DFPT Γ-point phonons, permittivity and Born charges with their ground state (14 atoms, 80 k-points, 405-point k-mesh for the density and further k-points of its own for the field's response): 3.0 min on 16 vCPUs (AMD EPYC).", "pydefect, finite-size charge corrections, 33 runs: 2 to 3 s each on 4 vCPUs, summing to 78 s.", "Its runs, timed or not, include those on the perfect crystal, and the semilocal search for the defect's structures."]}}